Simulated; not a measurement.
{"formula": "Rh6SnSb", "space_group": "Fm-3m", "property": "plasma frequency and Fermi velocity", "method": {"name": "r²SCAN", "program": "The DFT code and BoltzTraP2 26.3.1", "known_error": "In our tests on 28 metals, its plasma frequencies missed the measured ones by 13% in the median and were mostly too high, most of all in the magnets Fe and FeSn, at 1.7 and 2.6 times the measured."}, "notes": ["BoltzTraP2 interpolated the bands from 165 irreducible k-points. The sums over the Fermi surface are at 300 K, without spin–orbit coupling. The plasma frequency is Drude's, unscreened. All electrons are taken to have one mean free path λ, which isn't calculated. Correlations that make electrons heavier are left out."], "values": {"plasma_frequency_eV": 3.84, "rms_fermi_velocity_1e5_m_per_s": 3.22, "resistivity_times_mean_free_path_1e-16_ohm_m2": 12.2}, "structure": {"cell": {"a": 7.85}, "sites": [["Rh", "24d", 0, 0.25, 0.25], ["Sn", "4a", 0, 0, 0], ["Sb", "4b", 0.5, 0.5, 0.5]], "relaxed_in": "r²SCAN", "starting_structure": "a calculated one, made by putting other elements into a structure from the Materials Project or the Crystallography Open Database and relaxing it with the learned potential PET-OMat"}, "ground_state": {"method": "r²SCAN", "program": "dft", "energy_above_hull_meV_per_atom": 33, "magnetic_order": "none"}, "notes_on_the_results": {"notes": ["On their own k-mesh, these sums have 0.82 states per eV and atom at the Fermi level."]}, "run_times": {"this_property": ["r²SCAN single point with band energies, 3 runs (8 atoms, 7×7×7 k-mesh): from 8 s (bands at 35 k-points) to 15 s (bands at 165 k-points) on 4 vCPUs (AMD EPYC), summing to 33 s.", "r²SCAN single point with band energies, 2 runs (8 atoms, 7×7×7 k-mesh, bands at 320 k-points): 9 to 11 s each on 16 vCPUs (AMD EPYC).", "BoltzTraP2, band interpolation and Boltzmann transport, 3 runs (8 atoms, 8 bands): from 4 s (35 irreducible k-points) to 8 s (165 irreducible k-points) on 4 vCPUs (Intel Xeon), summing to 18 s.", "Together these used 8.7 vCPU-minutes."]}}